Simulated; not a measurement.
{"formula": "Sr2PtRuO6", "space_group": "C2/m", "property": "magnetic ground state among collinear orders", "method": {"name": "r²SCAN", "program": "dft", "known_error": "On oxides and halides that come out as metals without a U in our tests, it told rightly whether a magnet has a net moment or is an antiferromagnet in 25 of 44, and gave moments to 32 of 38 that have no magnetic order. Its competing phases and elements may have used any of our builds. Put on one zero, their energies agreed within 0.13 meV per atom in nine of ten, but about one magnetic run in fifty ended in another state."}, "notes": ["The moments are spins alone, and a site's is that within a sphere whose radius is about 0.4 of its atom's shortest bond. That holds only a third to three quarters of a 4d or 5d ion's spin.", "A label such as O1 counts that element's sites, in the structure's order.", "The values with spin–orbit coupling rest on a further run, with no atom moved and the spins started along c. All the others leave it out.", "Without a U, r²SCAN can turn an insulating oxide or halide with moments into a metal.", "The magnetic orders were compared without spin–orbit coupling, which is strong on Ru, and can change which is lowest.", "r²SCAN can give a metal moments that are too large, or that the real one lacks, and can choose the wrong order."], "caution": "Some of these results are doubtful; see the notes after them.", "values": {"magnetic_order": "antiferromagnetic", "kind_of_order_is_decided_in_this_method": true, "net_moment_μB_per_formula_unit": 0.0, "site_moments_μB": {"Ru": [1.27, -1.27], "O1": [0.1, -0.1], "O2": [0.1, -0.1]}, "with_spin_orbit": {"sizes_of_spin_moments_μB": {"Ru": 1.24}}, "without_it_on_the_same_k_points": {"sizes_of_spin_moments_μB": {"Ru": 1.26}}, "list_of_orders": [{"order": "the ground state's order (spins opposed in none of the Ru–Ru pairs at 5.53 Å, none at 5.58 Å, all at 5.60 Å and all at 5.69 Å)", "energy_meV_per_magnetic_atom": -11.4}, {"order": "spins opposed in all of the Ru–Ru pairs at 5.53 Å, half at 5.58 Å, half at 5.60 Å and none at 5.69 Å", "energy_meV_per_magnetic_atom": -10.8}, {"order": "spins opposed in none of the Ru–Ru pairs at 5.53 Å, all at 5.58 Å, none at 5.60 Å and all at 5.69 Å", "energy_meV_per_magnetic_atom": -8.0}, {"order": "spins opposed in none of the Ru–Ru pairs at 5.53 Å, all at 5.58 Å, all at 5.60 Å and none at 5.69 Å", "energy_meV_per_magnetic_atom": -1.9}, {"order": "parallel spins", "energy_meV_per_magnetic_atom": 0}]}, "structure": {"cell": {"a": 9.693, "b": 5.537, "c": 5.686, "beta": 125.62}, "sites": [["Sr", "4i", 0.2511, 0, 0.7448], ["Pt", "2a", 0, 0, 0], ["Ru", "2d", 0, 0.5, 0.5], ["O", "4i", 0.2536, 0, 0.1728], ["O", "8j", 0.0467, 0.2505, 0.3035]], "relaxed_in": "r²SCAN", "starting_structure": "a calculated one from the Alexandria database"}, "ground_state": {"method": "r²SCAN", "program": "dft", "energy_above_hull_meV_per_atom": 76}, "notes_on_the_results": {"notes": ["By their coarse meshes of k-points, the list's energies can be several meV off.", "Spins are parallel out to 5.58 Å, and opposed in all of the Ru–Ru pairs at 5.60 Å and in all at 5.69 Å. The spins form alternating (001) layers, 4.6 Å apart.", "This is the lowest state found from 11 collinear starts. The list's distances and energies, per Ru, are from rougher runs with fewer k-points, on the structure relaxed from parallel spins. With the two compared states relaxed and with the full k-points, this state lies 16.1 meV per Ru below parallel spins. The list leaves out further states, from +0.3 up."]}}